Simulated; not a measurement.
{"formula": "PbZrO3", "space_group": "Pbam", "property": "surface energy and band edges", "of": {"face": "(0 1 1)", "termination": "O, with O at 0.40 Å and O at 0.93 Å beneath it as cut"}, "method": {"name": "r²SCAN on a slab, with HSE06 for the band edges that are marked so", "program": "dft", "known_error": "In our tests on ten faces, ionisation energies were on average 0.4 eV off in HSE06 and 0.8 in r²SCAN, and up to 1.1 and 1.7 too low (MgO), and seven faces' affinities 0.3 and 0.4 eV off on average, and up to 0.9 and 1.2; the surface energy is untested."}, "notes": ["The cut isn't flat, but goes round some atoms.", "The slab is bare and stoichiometric. A learned potential (PET-OMat) chose its cut and starting positions, from which r²SCAN relaxed it, with its middle held. A reconstruction may have been missed.", "The remaining notes are on the crystal's structure and ground state.", "The gap in r²SCAN is typically 20 to 30% too narrow, by our tests.", "With spin–orbit coupling a gap in r²SCAN is usually too narrow, so it needn't be nearer the real one than the gap without."], "caution": "Some of these results are doubtful; see the notes after them.", "structure": {"cell": {"a": 5.915, "b": 11.827, "c": 8.219}, "sites": [["Pb", "4g", 0.2032, 0.1298, 0], ["Pb", "4h", 0.1942, 0.1237, 0.5], ["Zr", "8i", 0.2398, 0.376, 0.2504], ["O", "4e", 0, 0, 0.2966], ["O", "4f", 0, 0.5, 0.2691], ["O", "4g", 0.1987, 0.9036, 0], ["O", "4h", 0.2235, 0.8446, 0.5], ["O", "8i", 0.0326, 0.2383, 0.2201]], "relaxed_in": "r²SCAN", "starting_structure": "a measured one from the Crystallography Open Database", "slab": {"atoms": 120, "thickness_A": 20.2, "surface_cell": {"a": 5.92, "b": 14.4, "gamma": 90.0}}}, "values": {"surface_energy_J_per_m2": 1.06, "ionisation_energy_eV": 6.16, "electron_affinity_eV": 2.91, "ionisation_energy_hse06_eV": 6.58, "electron_affinity_hse06_eV": 2.73, "gap_at_face_eV": 3.26, "tensile_surface_stress_averaged_over_directions_N_per_m": -0.1, "outer_atoms_move_out_from_slab_middle_A": {"O": 0.14}}, "ground_state": {"method": "r²SCAN", "program": "dft", "energy_above_hull_meV_per_atom": 34, "magnetic_order": "none"}, "notes_on_the_results": {"notes": ["The surface stress isn't converged with thickness: a thinner slab gives 0.1 N/m.", "The cut breaks 9.4 Pb–O (2.44 to 2.84 Å) and 9.4 Zr–O (2.10 to 2.21 Å) bonds per nm², besides 2.3 Pb–O (3.00 Å) contacts, for the two new faces together.", "The values leave out spin–orbit coupling, which takes the crystal's gap from 3.26 to 2.96 eV, and can move both band edges.", "The remaining notes are on the crystal's structure and ground state.", "The ground state's band edges weren't searched for again with spin–orbit coupling, so its gap with that may be too wide."]}, "run_times": {"this_property": ["The learned potential PET-OMat, first guess at the structure, which DFT may not use (40 atoms): 10 s on 4 vCPUs (AMD EPYC).", "The learned potential PET-OMat, screening and relaxations of candidate slabs, 4 runs: from 2.4 min (at most 128 atoms, 1 face) to 8.7 min (at most 128 atoms, 12 faces) on 16 vCPUs (AMD EPYC), summing to 19 min.", "r²SCAN single point, 16 runs: from 10 s (40 atoms, 6 k-points, cell with vacuum) to 4.3 min (120 atoms, 8 k-points, cell with vacuum) on 16 vCPUs, summing to 24 min.", "r²SCAN single point, 4 runs (40 atoms): from 25 s (24 k-points) to 73 s (12 k-points, cell with vacuum) on 4 vCPUs (AMD EPYC), summing to 3.0 min.", "r²SCAN relaxation in a fixed cell, 10 runs (6 k-points, cell with vacuum): from 69 s (40 atoms, 6 steps) to 14 min (120 atoms, 11 steps) on 16 vCPUs, summing to 77 min.", "r²SCAN single point with band energies, 5 runs (cell with vacuum): from 3.4 min (80 atoms, 12 k-points, bands at 29 k-points) to 16 min (120 atoms, 8 k-points, bands at 18 k-points) on 16 vCPUs, summing to 43 min.", "r²SCAN single point with band energies (40 atoms, 18 k-points, bands at 1 k-point): 32 s on 4 vCPUs (AMD EPYC).", "HSE06 single point with band energies (40 atoms, 18 k-points, bands at 1 k-point): 3.2 min on 32 vCPUs (AMD EPYC).", "HSE06 single point, 4 runs (6 k-points, cell with vacuum): from 7.8 min (40 atoms) to 3.3 h (80 atoms) on 16 vCPUs, summing to 6.4 h.", "HSE06 single point (80 atoms, 3 k-points, cell with vacuum): 14 min on 32 vCPUs (AMD EPYC).", "Together these used 156 vCPU-hours.", "These runs were for 5 cuts of its faces together."]}}